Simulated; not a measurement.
{"series": "CH2CHCH2* → CH2CCH2* + H*, on the clean faces of conductors", "what_changes": "the face", "about": "These values are gathered from the members' own records, and the series may have further members that aren't given here. A pair of members is compared in the methods that have both. The methods disagree on it if two put it in opposite orders, each by more than any stated margin, and it's otherwise too close to tell if one is within that margin. Signs are counted likewise. A percentage is null where the mean size is within the margin. Agreement between methods doesn't show that they're right.", "quantities": [{"quantity": "the reaction's energy, in eV", "methods_and_checks": ["Plane-wave PAW DFT. rev-vdW-DF2 made the structures and vibrations, from starts that learned potentials proposed, and r²SCAN+rVV10, optB88-vdW and RPBE are single points on those structures. optB88-vdW is close kin to rev-vdW-DF2, so their agreement shows little, and RPBE has no dispersion, so it binds large fragments too weakly. A star marks what is adsorbed. Each fragment is alone in its cell on a clean face, where a film that grows is crowded and rough. Energies are electronic, with no zero-point energy unless they say so. Against 9 binding energies of H, O and small molecules on Ru, Rh and Ir, derived from measurements, the mean absolute error was 0.33 eV (29% of the mean size) in rev-vdW-DF2, 0.49 (43%) in r²SCAN+rVV10, 0.33 (29%) in optB88-vdW and 0.29 (25%) in RPBE. In rev-vdW-DF2, all of them were too strong. RPBE's error is mostly that of NH₃ and two alkanes, which it binds too weakly or not at all. In rev-vdW-DF2, 7 differences between them of over 0.2 eV (0.61 on average) were 25% off, and 100% had the right sign. So rev-vdW-DF2 missed our pass mark (0.2 eV and 25%, with differences under 50% off and 85% right in sign). Trends between faces are barely tested. No measured case had a halogen, a precursor or a large ligand, or was on Mo or a compound."], "members": [{"member": "Cu(111)", "rev-vdW-DF2": 0.94, "r²SCAN+rVV10": 0.82, "optB88-vdW": 1.02, "RPBE": 1.06}, {"member": "Ir(111)", "rev-vdW-DF2": -0.05, "r²SCAN+rVV10": -0.11, "optB88-vdW": 0.02, "RPBE": 0.02}, {"member": "Ir(211)", "rev-vdW-DF2": 0.14, "r²SCAN+rVV10": 0.11, "optB88-vdW": 0.2, "RPBE": 0.24}, {"member": "IrSi(011)", "rev-vdW-DF2": 0.58, "r²SCAN+rVV10": 0.42, "optB88-vdW": 0.73, "RPBE": 0.76}, {"member": "MnP-type RhSi(011)", "rev-vdW-DF2": 0.42, "r²SCAN+rVV10": 0.38, "optB88-vdW": 0.43, "RPBE": 0.63}, {"member": "Mo(111)", "rev-vdW-DF2": -0.09, "r²SCAN+rVV10": -0.12, "optB88-vdW": -0.06, "RPBE": -0.01}, {"member": "Mo(321)", "rev-vdW-DF2": -0.14, "r²SCAN+rVV10": -0.19, "optB88-vdW": 0.03, "RPBE": 0.24}, {"member": "NiSi₂(111)", "rev-vdW-DF2": 0.18, "r²SCAN+rVV10": 0.05, "optB88-vdW": 0.23, "RPBE": 0.29}, {"member": "Pt(111)", "rev-vdW-DF2": 0.2, "r²SCAN+rVV10": 0.05, "optB88-vdW": 0.32, "RPBE": 0.32}, {"member": "Ru(0001)", "rev-vdW-DF2": -0.11, "r²SCAN+rVV10": -0.1, "optB88-vdW": -0.12, "RPBE": -0.14}, {"member": "δ-Ni₂Si(100)", "rev-vdW-DF2": 0.74, "r²SCAN+rVV10": 0.72, "optB88-vdW": 0.85, "RPBE": 0.84}, {"member": "θ-CuAl₂(001)", "rev-vdW-DF2": 0.39, "r²SCAN+rVV10": 0.4, "optB88-vdW": 0.37, "RPBE": 0.4}], "agreement": {"margin": 0.05, "all methods but RPBE": {"on_each_member's_sign": {"agree": 8, "disagree": 0, "too_close_to_tell": 4}, "on_each_pair's_order": {"agree": 53, "disagree": 3, "too_close_to_tell": 10}}, "all methods": {"on_each_member's_sign": {"agree": 7, "disagree": 1, "too_close_to_tell": 4}, "on_each_pair's_order": {"agree": 51, "disagree": 4, "too_close_to_tell": 11}}, "r²SCAN+rVV10 against rev-vdW-DF2": {"on_each_member's_sign": {"agree": 9, "disagree": 0, "too_close_to_tell": 3}, "on_each_pair's_order": {"agree": 55, "disagree": 1, "too_close_to_tell": 10}, "mean_difference": -0.0642, "mean_absolute_difference_as_percent_of_the_mean_size": 20.4, "mean_absolute_difference_in_changes_between_members_as_percent_of_their_mean_size": 16.9}, "optB88-vdW against rev-vdW-DF2": {"on_each_member's_sign": {"agree": 10, "disagree": 0, "too_close_to_tell": 2}, "on_each_pair's_order": {"agree": 57, "disagree": 0, "too_close_to_tell": 9}, "mean_difference": 0.0683, "mean_absolute_difference_as_percent_of_the_mean_size": 22.1, "mean_absolute_difference_in_changes_between_members_as_percent_of_their_mean_size": 17.6}, "RPBE against rev-vdW-DF2": {"on_each_member's_sign": {"agree": 9, "disagree": 1, "too_close_to_tell": 2}, "on_each_pair's_order": {"agree": 56, "disagree": 1, "too_close_to_tell": 9}, "mean_difference": 0.121, "mean_absolute_difference_as_percent_of_the_mean_size": 37.9, "mean_absolute_difference_in_changes_between_members_as_percent_of_their_mean_size": 26.9}}}, {"quantity": "the barrier, as the rise from the reactants to the highest of them, the top and the products, in eV", "methods_and_checks": ["Plane-wave PAW DFT. rev-vdW-DF2 made the structures and vibrations, from starts that learned potentials proposed, and r²SCAN+rVV10, optB88-vdW and RPBE are single points on those structures. optB88-vdW is close kin to rev-vdW-DF2, so their agreement shows little, and RPBE has no dispersion, so it binds large fragments too weakly. A star marks what is adsorbed. Each fragment is alone in its cell on a clean face, where a film that grows is crowded and rough. Energies are electronic, with no zero-point energy unless they say so. Against 15 barriers of small molecules on Ru, Rh, Ir and NiAl, derived from measurements (three are those of functionals that match molecular beams, one of them RPBE), the mean absolute error was 0.41 eV (46% of the mean size) in rev-vdW-DF2, 0.50 (55%) in r²SCAN+rVV10, 0.35 (39%) in optB88-vdW and 0.16 (18%) in RPBE. On average rev-vdW-DF2 put the 7 from the gas 0.56 eV (77%) too low, the 5 splittings on the surface 0.29 eV (31%) too low and the 3 recombinations 0.28 eV (22%) too high. In rev-vdW-DF2, 29 differences between them of over 0.2 eV (0.87 on average) were 58% off, and 86% had the right sign. So rev-vdW-DF2 missed our pass mark (0.2 eV and 25%, with differences under 50% off and 85% right in sign). RPBE met it. Trends between faces are barely tested. No measured case had a halogen, a precursor or a large ligand, or was on Mo or a silicide."], "members": [{"member": "Cu(111)", "rev-vdW-DF2": 1.57, "r²SCAN+rVV10": 1.52, "optB88-vdW": 1.68, "RPBE": 1.72}, {"member": "Ir(111)", "rev-vdW-DF2": 0.4, "r²SCAN+rVV10": 0.35, "optB88-vdW": 0.51, "RPBE": 0.49}, {"member": "Ir(211)", "rev-vdW-DF2": 0.71, "r²SCAN+rVV10": 0.71, "optB88-vdW": 0.79, "RPBE": 0.81}, {"member": "IrSi(011)", "rev-vdW-DF2": 1.32, "r²SCAN+rVV10": 1.35, "optB88-vdW": 1.47, "RPBE": 1.41}, {"member": "MnP-type RhSi(011)", "rev-vdW-DF2": 1.26, "r²SCAN+rVV10": 1.33, "optB88-vdW": 1.4, "RPBE": 1.48}, {"member": "Mo(111)", "rev-vdW-DF2": 0.75, "r²SCAN+rVV10": 0.8, "optB88-vdW": 0.81, "RPBE": 0.82}, {"member": "Mo(321)", "rev-vdW-DF2": 0.88, "r²SCAN+rVV10": 0.92, "optB88-vdW": 1.03, "RPBE": 1.26}, {"member": "NiSi₂(111)", "rev-vdW-DF2": 1.29, "r²SCAN+rVV10": 1.21, "optB88-vdW": 1.4, "RPBE": 1.42}, {"member": "Pt(111)", "rev-vdW-DF2": 0.77, "r²SCAN+rVV10": 0.68, "optB88-vdW": 0.89, "RPBE": 0.89}, {"member": "Ru(0001)", "rev-vdW-DF2": 0.4, "r²SCAN+rVV10": 0.45, "optB88-vdW": 0.36, "RPBE": 0.32}, {"member": "δ-Ni₂Si(100)", "rev-vdW-DF2": 1.2, "r²SCAN+rVV10": 1.16, "optB88-vdW": 1.36, "RPBE": 1.43}, {"member": "θ-CuAl₂(001)", "rev-vdW-DF2": 1.34, "r²SCAN+rVV10": 1.36, "optB88-vdW": 1.39, "RPBE": 1.46}], "agreement": {"margin": 0.05, "all methods but RPBE": {"on_each_member's_sign": {"agree": 12, "disagree": 0}, "on_each_pair's_order": {"agree": 53, "disagree": 2, "too_close_to_tell": 11}}, "all methods": {"on_each_member's_sign": {"agree": 12, "disagree": 0}, "on_each_pair's_order": {"agree": 52, "disagree": 3, "too_close_to_tell": 11}}, "r²SCAN+rVV10 against rev-vdW-DF2": {"on_each_member's_sign": {"agree": 12, "disagree": 0}, "on_each_pair's_order": {"agree": 55, "disagree": 0, "too_close_to_tell": 11}, "mean_difference": -0.00417, "mean_absolute_difference_as_percent_of_the_mean_size": 4.8, "mean_absolute_difference_in_changes_between_members_as_percent_of_their_mean_size": 14.3}, "optB88-vdW against rev-vdW-DF2": {"on_each_member's_sign": {"agree": 12, "disagree": 0}, "on_each_pair's_order": {"agree": 55, "disagree": 0, "too_close_to_tell": 11}, "mean_difference": 0.1, "mean_absolute_difference_as_percent_of_the_mean_size": 10.8, "mean_absolute_difference_in_changes_between_members_as_percent_of_their_mean_size": 13.5}, "RPBE against rev-vdW-DF2": {"on_each_member's_sign": {"agree": 12, "disagree": 0}, "on_each_pair's_order": {"agree": 53, "disagree": 1, "too_close_to_tell": 12}, "mean_difference": 0.135, "mean_absolute_difference_as_percent_of_the_mean_size": 15.0, "mean_absolute_difference_in_changes_between_members_as_percent_of_their_mean_size": 25.9}}}]}